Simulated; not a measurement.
{"material": "Bi(0001) on Mo₂B(101) (CuAl₂ structure)", "family": "metal films on borides", "design": {"metal": "Bi(0001)", "substrate": "Mo2B(101)"}, "interface": "Bi(0001) on Mo₂B(101) (CuAl₂ structure)", "metal_structure": "α-arsenic", "model": "A clean film on a clean face, at 0 K. It is strained to a common cell with at least six of its atoms to a layer, and never to a smaller one or a multiple of that, even where the two lattices match, so it usually meets the face at many different sites. The work of adhesion is the work to part them, or twice the metal's surface energy if that is less. The contact angle follows from it by the Young–Dupré equation.", "method": "r²SCAN+rVV10 with PAW at 450 eV, in the DFT code. The learned potential PET-MAD searched for the face's reconstruction and the film's placing, and DFT relaxed the lowest that it found, with the ceramic's lower half held and the film's outer layers rigid. There is no dipole correction. Each material's crystal and surface energy, and an insulator's band edges, were calculated once beforehand, and aren't among this design's timed runs.", "check_against_measurements": {"summary": "The work of adhesion was compared with published wetting, mostly read at second hand (Samsonov 1973, Passerone 2006 and 2007, and others). Nearly all is of liquid drops, whose works were divided by 0.78, the median ratio of the liquids' measured tensions to the calculated surface energies. On 18 pairs, changes were 1.21 J/m² off, against 1.36 for predicting none. All 18 were calculated to wet fully, though 13 were measured at over 90°, perhaps on oxidised faces. Each value is then twice the metal's surface energy, whatever the substrate. With one disputed pair, Cu on TiB₂, the method is no better than predicting no change. The height is unchecked. Those pairs are all on TiB₂, ZrB₂ and HfB₂, so the other borides are unchecked, as are films of Sb, Bi and compounds.", "properties": {"work of adhesion": {"bar": "missed, with an error in a change of 1.21 J/m² where at most 0.45 was allowed, and 55% of signs right where 80% were needed", "least_change_taken_as_resolved": "1.3 J/m²"}}}, "known_limit": "The work to part is the strained film's, while the metal's surface energy is the unstrained one. The contact angle, the cap on the work of adhesion and any interface energy therefore mix the two, and may be biased where the strain changes the film's area by over 5%, as it does in this cell. The size of that bias wasn't calculated.", "warnings": ["There is no spin–orbit coupling, which weakens the bonds of metallic bismuth, and lowers the conduction edge of a compound of lead or bismuth."], "caution": "Some of these results are doubtful; see the notes after them.", "work_of_adhesion_J_per_m2": 0.62, "work_to_part_J_per_m2": 2.13, "work_to_part_before_sides_relax_J_per_m2": 3.57, "work_to_part_by_PET_MAD_J_per_m2": 1.84, "given_back_as_sides_relax_J_per_m2": {"film": 1.3, "ceramic": 0.14}, "contact_angle_degrees": 0, "metal_surface_energy_J_per_m2": 0.31, "ceramic_surface_energy_mean_of_both_faces_J_per_m2": 3.54, "first_layer_above_highest_ceramic_atom_angstrom": 1.68, "first_layer_to_nearest_ceramic_atom": {"Bi–Mo": {"least_angstrom": 2.82, "mean_angstrom": 2.89, "film_atoms": 6, "film_atoms_near_the_least": 6, "near_means_within_angstrom": 0.35}, "Bi–B": {"least_angstrom": 2.47, "mean_angstrom": 2.81, "film_atoms": 6, "film_atoms_near_the_least": 4, "near_means_within_angstrom": 0.35}}, "in_the_top_angstrom_of_a_cell_of_the_bare_face": "2 Mo and 1 B", "area_angstrom2": 100.7, "film_principal_strains": [0.0071, -0.0584], "angle_as_laid_between_film_shortest_in_plane_bond_and_face_shortest_repeat_degrees": 19.4, "k_mesh": [3, 3, 1], "crystals": ["Mo₂B is indexed in I4/mcm, with a = 5.530 Å, c = 4.740 Å, as DFT relaxed it. It started from the Crystallography Open Database's entry 1511240, which PET-MAD relaxed first.", "Bi is indexed in R-3m, with a = 4.521 Å, c = 12.034 Å, as DFT relaxed it. It started from the Crystallography Open Database's entry 9009658, which PET-MAD relaxed first."], "structure_relaxed_by_PET_MAD": {"cell_angstrom": [[2.116, 8.809, 0.0], [-10.373, 4.404, 0.0], [0.0, 0.0, 33.989]], "elements": ["Mo", "Mo", "Mo", "Mo", "Mo", "B", "B", "B", "B", "B", "Mo", "Mo", "Mo", "Mo", "Mo", "Mo", "Mo", "Mo", "Mo", "Mo", "B", "B", "B", "B", "B", "Mo", "Mo", "Mo", "Mo", "Mo", "Mo", "Mo", "Mo", "Mo", "Mo", "B", "B", "B", "B", "B", "Mo", "Mo", "Mo", "Mo", "Mo", "Mo", "Mo", "Mo", "Mo", "Mo", "B", "B", "B", "B", "B", "Mo", "Mo", "Mo", "Mo", "Mo", "Mo", "Mo", "Mo", "Mo", "Mo", "B", "B", "B", "B", "B", "Mo", "Mo", "Mo", "Mo", "Mo", "Mo", "Mo", "Mo", "Mo", "Mo", "B", "B", "B", "B", "B", "Mo", "Mo", "Mo", "Mo", "Mo", "Bi", "Bi", "Bi", "Bi", "Bi", "Bi", "Bi", "Bi", "Bi", "Bi", "Bi", "Bi", "Bi", "Bi", "Bi", "Bi", "Bi", "Bi", "Bi", "Bi", "Bi", "Bi", "Bi", "Bi", "Bi", "Bi", "Bi", "Bi", "Bi", "Bi", "Bi", "Bi", "Bi", "Bi", "Bi", "Bi"], "positions_angstrom": [[-5.477, 8.922, 5.5], [-8.822, 4.518, 5.5], [0.323, 4.518, 5.5], [-0.905, 8.922, 5.5], [-4.249, 4.518, 5.5], [-4.465, 6.844, 5.777], [-5.694, 11.248, 5.777], [-9.038, 6.844, 5.777], [0.107, 6.844, 5.777], [-3.237, 2.44, 5.777], [-2.078, 6.218, 5.97], [-3.307, 10.623, 5.97], [-6.651, 6.218, 5.97], [-7.879, 10.623, 5.97], [-0.85, 1.814, 5.97], [-3.223, 8.277, 7.101], [-6.567, 3.872, 7.101], [-7.796, 8.277, 7.101], [1.349, 8.277, 7.101], [-1.995, 3.872, 7.101], [-5.458, 7.604, 7.365], [-6.686, 12.009, 7.365], [0.343, 3.2, 7.365], [-0.885, 7.604, 7.365], [-4.229, 3.2, 7.365], [-4.375, 5.589, 7.744], [-5.604, 9.994, 7.744], [-8.948, 5.589, 7.744], [0.197, 5.589, 7.744], [-1.031, 9.994, 7.744], [-2.097, 6.254, 8.937], [-3.326, 10.659, 8.937], [-6.67, 6.254, 8.937], [-7.898, 10.659, 8.937], [-0.869, 1.85, 8.937], [-6.756, 8.601, 9.232], [-7.984, 13.006, 9.232], [-0.955, 4.197, 9.232], [-2.183, 8.601, 9.232], [-5.528, 4.197, 9.232], [-4.47, 8.042, 9.521], [-7.814, 3.638, 9.521], [-9.042, 8.042, 9.521], [0.103, 8.042, 9.521], [-3.241, 3.638, 9.521], [-4.432, 5.698, 10.77], [-5.667, 10.103, 10.775], [-9.004, 5.701, 10.78], [0.146, 5.696, 10.773], [-1.093, 10.101, 10.755], [-2.099, 5.081, 10.939], [-3.336, 9.489, 10.945], [-6.679, 5.089, 10.951], [-7.911, 9.495, 10.97], [-0.877, 0.686, 10.966], [-2.255, 7.438, 11.349], [-5.6, 3.051, 11.344], [-6.836, 7.448, 11.352], [-8.049, 11.856, 11.36], [-1.014, 3.051, 11.34], [-4.57, 8.175, 12.512], [-7.915, 3.8, 12.534], [-9.148, 8.2, 12.554], [0.006, 8.163, 12.501], [-3.343, 3.786, 12.512], [-3.492, 6.154, 13.015], [-4.738, 10.564, 12.954], [-8.07, 6.185, 13.024], [1.077, 6.142, 13.018], [-2.272, 1.745, 12.915], [-5.753, 5.503, 13.121], [-6.983, 9.891, 13.16], [0.072, 1.081, 13.147], [-1.186, 5.47, 13.115], [-2.395, 9.849, 13.1], [-2.283, 7.561, 14.457], [-5.612, 3.141, 14.348], [-6.854, 7.614, 14.422], [-8.108, 11.972, 14.44], [-1.076, 3.114, 14.368], [-4.523, 6.901, 14.373], [-5.689, 11.342, 14.412], [-9.095, 6.955, 14.403], [0.044, 6.872, 14.35], [-3.264, 2.502, 14.377], [-3.483, 4.86, 14.93], [-4.651, 9.245, 14.841], [-8.009, 4.914, 14.917], [1.045, 4.841, 14.979], [-0.172, 9.26, 14.818], [-8.324, 14.197, 16.473], [-12.206, 20.342, 16.925], [-15.082, 23.439, 16.423], [-8.112, 20.337, 16.83], [-10.639, 23.282, 16.411], [-14.094, 17.83, 16.747], [-16.328, 20.574, 17.002], [-9.653, 17.592, 16.885], [-10.382, 23.2, 19.654], [-12.105, 25.7, 19.722], [-7.832, 24.848, 19.753], [-11.671, 18.485, 20.23], [-5.693, 15.53, 22.865], [-8.798, 18.466, 22.865], [-11.903, 21.403, 22.865], [-4.635, 19.935, 22.865], [-7.74, 22.871, 22.865], [-10.845, 25.807, 22.865], [-6.375, 17.977, 24.478], [-9.48, 20.913, 24.478], [-12.586, 23.85, 24.478], [-5.318, 22.382, 24.478], [-8.423, 25.318, 24.478], [-13.644, 19.445, 24.478], [-14.326, 21.892, 26.876], [-7.058, 20.424, 26.876], [-10.163, 23.36, 26.876], [-13.268, 26.297, 26.876], [-6.0, 24.828, 26.876], [-11.221, 18.956, 26.876], [-5.693, 15.53, 28.489], [-8.798, 18.466, 28.489], [-11.903, 21.403, 28.489], [-4.635, 19.935, 28.489], [-7.74, 22.871, 28.489], [-10.845, 25.807, 28.489]]}, "structure_relaxed_by_DFT": {"cell_angstrom": [[2.116, 8.809, 0.0], [-10.373, 4.404, 0.0], [0.0, 0.0, 33.989]], "elements": ["Mo", "Mo", "Mo", "Mo", "Mo", "B", "B", "B", "B", "B", "Mo", "Mo", "Mo", "Mo", "Mo", "Mo", "Mo", "Mo", "Mo", "Mo", "B", "B", "B", "B", "B", "Mo", "Mo", "Mo", "Mo", "Mo", "Mo", "Mo", "Mo", "Mo", "Mo", "B", "B", "B", "B", "B", "Mo", "Mo", "Mo", "Mo", "Mo", "Mo", "Mo", "Mo", "Mo", "Mo", "B", "B", "B", "B", "B", "Mo", "Mo", "Mo", "Mo", "Mo", "Mo", "Mo", "Mo", "Mo", "Mo", "B", "B", "B", "B", "B", "Mo", "Mo", "Mo", "Mo", "Mo", "Mo", "Mo", "Mo", "Mo", "Mo", "B", "B", "B", "B", "B", "Mo", "Mo", "Mo", "Mo", "Mo", "Bi", "Bi", "Bi", "Bi", "Bi", "Bi", "Bi", "Bi", "Bi", "Bi", "Bi", "Bi", "Bi", "Bi", "Bi", "Bi", "Bi", "Bi", "Bi", "Bi", "Bi", "Bi", "Bi", "Bi", "Bi", "Bi", "Bi", "Bi", "Bi", "Bi", "Bi", "Bi", "Bi", "Bi", "Bi", "Bi"], "positions_angstrom": [[-5.477, 8.922, 5.5], [-8.822, 4.518, 5.5], [0.323, 4.518, 5.5], [-0.905, 8.922, 5.5], [-4.249, 4.518, 5.5], [-4.465, 6.844, 5.777], [-5.694, 11.248, 5.777], [-9.038, 6.844, 5.777], [0.107, 6.844, 5.777], [-3.237, 2.44, 5.777], [-2.078, 6.218, 5.97], [-3.307, 10.623, 5.97], [-6.651, 6.218, 5.97], [-7.879, 10.623, 5.97], [-0.85, 1.814, 5.97], [-3.223, 8.277, 7.101], [-6.567, 3.872, 7.101], [-7.796, 8.277, 7.101], [1.349, 8.277, 7.101], [-1.995, 3.872, 7.101], [-5.458, 7.604, 7.365], [-6.686, 12.009, 7.365], [0.343, 3.2, 7.365], [-0.885, 7.604, 7.365], [-4.229, 3.2, 7.365], [-4.375, 5.589, 7.744], [-5.604, 9.994, 7.744], [-8.948, 5.589, 7.744], [0.197, 5.589, 7.744], [-1.031, 9.994, 7.744], [-2.097, 6.254, 8.937], [-3.326, 10.659, 8.937], [-6.67, 6.254, 8.937], [-7.898, 10.659, 8.937], [-0.869, 1.85, 8.937], [-6.756, 8.601, 9.232], [-7.984, 13.006, 9.232], [-0.955, 4.197, 9.232], [-2.183, 8.601, 9.232], [-5.528, 4.197, 9.232], [-4.47, 8.042, 9.521], [-7.814, 3.638, 9.521], [-9.042, 8.042, 9.521], [0.103, 8.042, 9.521], [-3.241, 3.638, 9.521], [-4.424, 5.686, 10.78], [-5.655, 10.093, 10.786], [-8.996, 5.692, 10.78], [0.158, 5.682, 10.796], [-1.082, 10.09, 10.76], [-2.078, 5.071, 10.926], [-3.31, 9.477, 10.927], [-6.66, 5.075, 10.936], [-7.88, 9.484, 10.945], [-0.855, 0.675, 10.937], [-2.258, 7.429, 11.349], [-5.602, 3.042, 11.336], [-6.83, 7.44, 11.351], [-8.054, 11.846, 11.358], [-1.014, 3.044, 11.334], [-4.541, 8.144, 12.514], [-7.895, 3.757, 12.511], [-9.115, 8.159, 12.527], [0.026, 8.134, 12.489], [-3.321, 3.751, 12.495], [-3.472, 6.129, 13.001], [-4.724, 10.542, 12.943], [-8.048, 6.146, 12.998], [1.09, 6.116, 13.01], [-2.259, 1.724, 12.892], [-5.736, 5.474, 13.118], [-6.978, 9.853, 13.154], [0.076, 1.053, 13.112], [-1.177, 5.445, 13.125], [-2.385, 9.828, 13.091], [-2.236, 7.546, 14.46], [-5.598, 3.137, 14.322], [-6.829, 7.58, 14.414], [-8.07, 11.975, 14.414], [-1.062, 3.09, 14.352], [-4.491, 6.882, 14.375], [-5.68, 11.319, 14.412], [-9.078, 6.918, 14.408], [0.07, 6.865, 14.357], [-3.263, 2.5, 14.393], [-3.485, 4.82, 14.889], [-4.655, 9.243, 14.829], [-8.062, 4.849, 14.896], [1.067, 4.819, 14.959], [-0.128, 9.284, 14.792], [-8.375, 14.076, 16.617], [-12.255, 20.339, 16.867], [-15.102, 23.412, 16.414], [-8.171, 20.311, 16.813], [-10.606, 23.261, 16.38], [-14.141, 17.822, 16.716], [-16.421, 20.514, 16.947], [-9.696, 17.554, 16.891], [-10.247, 22.958, 19.599], [-11.994, 25.461, 19.532], [-7.708, 24.702, 19.575], [-11.587, 18.389, 19.947], [-5.643, 15.477, 22.545], [-8.748, 18.414, 22.545], [-11.853, 21.35, 22.545], [-4.585, 19.882, 22.545], [-7.69, 22.818, 22.545], [-10.795, 25.754, 22.545], [-6.325, 17.924, 24.158], [-9.43, 20.861, 24.158], [-12.535, 23.797, 24.158], [-5.267, 22.329, 24.158], [-8.372, 25.265, 24.158], [-13.593, 19.392, 24.158], [-14.276, 21.839, 26.556], [-7.008, 20.371, 26.556], [-10.113, 23.308, 26.556], [-13.218, 26.244, 26.556], [-5.95, 24.776, 26.556], [-11.171, 18.903, 26.556], [-5.643, 15.477, 28.169], [-8.748, 18.414, 28.169], [-11.853, 21.35, 28.169], [-4.585, 19.882, 28.169], [-7.69, 22.818, 28.169], [-10.795, 25.754, 28.169]]}, "work_of_adhesion_is_capped": "The calculated work to part is larger than the metal's own work of cohesion, so the work of adhesion is the latter. The work to part is the interface's, and a margin of under about 0.1 J/m² doesn't settle which would break first.", "notes_on_the_results": {"warnings": ["The first layer's atoms have moved sideways against one another by 1.4 Å in rms, so that layer has turned or rearranged under the rest of the film, and the results are for that structure. In PET-MAD this placing takes 1.84 J/m² to part, against a median of 1.39 for all 16.", "Relaxed from where they part, the two sides would give 2.53 J/m². The work to part is less, since a side lies lower when it's relaxed as it was first made.", "In every placing that PET-MAD tried, some atom left its layer, so this interface is not abrupt."]}, "run_times": ["search of a film's placings with PET-MAD (126 atoms): 253 s on 16 vCPUs (AMD EPYC).", "r²SCAN+rVV10 relaxation of a slab, 6 runs (36 to 126 atoms): 41 to 851 s each on 16 vCPUs (AMD EPYC, Intel Xeon)."]}